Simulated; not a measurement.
{"formula": "Ni2PtGe4", "space_group": "R-3m", "property": "optical response and colour of a metal", "method": {"name": "r²SCAN", "program": "dft", "known_error": "In our tests on 21 metals, its reflectance near 633 nm missed the measured one by 4 percentage points in the median, but by 19 to 28 in copper, TiN and AuAl₂, and in an earlier test by 38 in VN."}, "notes": ["The spectrum is that of independent particles, without local fields or spin–orbit coupling. The free electrons' damping isn't calculated, but taken as 0.1 eV. The transitions between bands are smeared by 0.1 eV, and their lifetimes, which would smooth peaks and dips, are left out.", "A reflectance is a flat surface's at normal incidence, and the colour is that of its mirror reflection in daylight. They and ε are means over polarisations. The film is free-standing and has that mean ε, and the sunlight is AM1.5G. The sphere is far smaller than the wavelength, and a value for a range is a mean over photon energy. The dip is the lowest clear local minimum from 390 to 750 nm, and its place is only rough.", "The lowest plasmon is taken as the first energy at which ε₁ rises through zero with an ε₂ under 2, or under 5 if that zero is sharp. The strongest peak of energy loss can lie far higher. Over 8 eV ε₁ often grazes zero, so the plasmon can be many eV wide, and another zero could have counted. Its energy hasn't been tested against measurement."], "structure": {"cell": {"a": 3.816, "c": 25.404}, "sites": [["Ni", "6c", 0, 0, 0.1011], ["Pt", "3a", 0, 0, 0], ["Ge", "6c", 0, 0, 0.1972], ["Ge", "6c", 0, 0, 0.3868]], "relaxed_in": "r²SCAN", "starting_structure": "a calculated one from the Alexandria database"}, "values": {"unscreened_plasma_energy_of_free_electrons_eV": 6.3, "least_unscreened_plasma_energy_over_polarisations_eV": 4.81, "polarisation_of_plasmon_and_onset": "across c", "lowest_plasmon_eV": 17.92, "interband_onset_eV": null, "reflectance_percent": {"450 nm": 57, "550 nm": 51, "633 nm": 52, "650 nm": 53}, "permittivity_at_633_nm": {"ε1": -1.1, "ε2": 17}, "dip_in_reflectance": {"wavelength_nm": 600, "reflectance_percent": 50}, "interband_ε2": {"0.5 eV": 52, "0.75 eV": 43, "1 eV": 25, "1.25 eV": 22, "1.5 eV": 21, "2 eV": 16, "3 eV": 16, "5 eV": 9.9}, "plasmonic_quality_−ε1/ε2_at_633_nm": 0.07, "colour_CIELAB": {"L*": 77, "a*": 1, "b*": -4, "C*": 5}, "sunlight_absorbed_by_an_opaque_piece_percent": 38, "daylight_through_a_10_nm_film_percent": 25, "width_of_hyperbolic_range_eV": 0.0, "absorption_of_a_small_sphere_in_water_um2_per_um3": {"400 to 700 nm": 13, "700 to 1350 nm": 5.6}, "mean_interband_ε2_from_800_to_2500_nm": 31}, "ground_state": {"method": "r²SCAN", "program": "dft", "energy_above_hull_meV_per_atom": 27, "magnetic_order": "none"}, "notes_on_the_results": {"notes": ["The free electrons' plasma energy is 6.30 eV (6.9 across c and 4.8 along c). The plasmon is given for light polarised across c, where the crystal conducts best. With the transitions between bands, the lowest plasmon lies at 17.92 eV, where that polarisation's ε₁ rises through zero and ε₂, with the free electrons' part, is 0.67.", "Up to 8 eV, the mean ε₂ of the transitions between bands has a local peak of 21 at 2.6 eV. For light polarised across c, the ε₂ of the transitions between bands is already over 1 at 0.3 eV, the lowest energy that is looked at, so no onset is given. A clear window, in which it stays under 1 just above the plasmon, is looked for only where the plasmon lies under 5 eV.", "At 633 nm, by axis, ε is −4.2 + 19i across c and 5.1 + 12i along c. Depending on the polarisation, it reflects 57% across c and 40% along c, a contrast of 17 points.", "The absorption of a small sphere of it in water has no strong, clear peak between 0.5 and 5 eV, but rises to 55 μm² per μm³ by 5 eV. The sphere's plasmon needs ε₁ near −3.5 and a small ε₂.", "From 1.57 eV to 4.15 eV, ε₁ is negative for one polarisation and positive for another. But to count as hyperbolic it has to be larger in size than ε₂ in both, and no such range is 0.05 eV wide. Within that stretch it comes nearest at 2.73 eV, where ε is −6.2 + 20i across c and 6.5 + 21i along c."]}, "run_times": {"this_property": ["r²SCAN single point with independent-particle optics (7 atoms, 722 k-points, 361-point k-mesh for the optics, 105 bands, k·p interpolation between the k-points): 61 s on 4 vCPUs (AMD EPYC)."]}}